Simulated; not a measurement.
{"formula": "Cr2(PO4)3", "space_group": "R-3c", "property": "band gap", "method": {"name": "HSE06, without phonons or spin–orbit coupling", "program": "dft", "known_error": "In our tests on 44 magnetic insulators of 3d metals, HSE06 missed the measured gap, mostly an edge of absorption, by 0.7 eV on average, and was usually too wide."}, "notes": ["The least direct gap is taken within one spin.", "HSE06's band edges were sought on its k-mesh, at points where the ground state's bands lie at or near their edges, and where its own levels pointed to a narrower gap. So a place that symmetry doesn't fix is usually taken from those bands, and is only rough.", "HSE06 can hold up moments and open a false gap in a compound that is really a metal, as many with one d electron or a mixed valence are.", "Coordinates of k are in the reciprocal axes of the conventional cell.", "The remaining notes are on the crystal's structure and ground state.", "r²SCAN+U can choose the wrong magnetic order, or give one to a crystal that really has none."], "caution": "The crystal's structure or ground state is in some doubt; see the notes after the results.", "structure": {"cell": {"a": 8.418, "c": 20.819}, "sites": [["Cr", "12c", 0, 0, 0.1386], ["P", "18e", 0.2846, 0, 0.25], ["O", "36f", 0.0173, 0.1932, 0.1895], ["O", "36f", 0.0251, 0.1898, 0.9145]], "relaxed_in": "r²SCAN+U (U = 1 eV on Cr)", "starting_structure": "a calculated one from the Alexandria database"}, "values": {"band_gap_eV": 0.1, "gap_type": "indirect, but nearly direct", "valence_top_at": "zone-boundary point k = (0, 0.5, 1)", "conduction_bottom_at": "near k = (0, 0.4, 0.53)", "least_direct_gap_eV": 0.12, "least_direct_gap_at": "near k = (0, 0.43, 0.53)", "sizes_of_the_largest_moments_within_atomic_spheres_μB": {"Cr": 1.63, "O": 0.21}}, "ground_state": {"method": "r²SCAN+U", "program": "dft", "energy_above_hull_meV_per_atom": 81, "band_gap_eV": 0.0, "magnetic_order": "ferromagnetic"}, "notes_on_the_results": {"notes": ["At their nearest, the two edges' k-points lie 0.16 Å⁻¹ apart.", "Both edges belong to the majority spin.", "The remaining notes are on the crystal's structure and ground state.", "A distortion to a lower symmetry shifts atoms by up to 0.01 Å, which is averaged out in the structure that is given.", "The crystal comes out as a metal with its U, which suits insulators: a U favours moments, and an order of charges or orbitals that would open a gap can be missed."]}, "run_times": {"this_property": ["HSE06 single point with band energies, 5 runs (34 atoms, 48 k-points, spin-polarised): from 2.7 min (bands at 6 k-points) to 3.4 min (bands at 14 k-points) on 32 vCPUs (AMD EPYC), summing to 16 min.", "PBEsol+U single point, 4 runs (34 atoms, 9 k-points, spin-polarised): 12 to 27 s each on 4 vCPUs (AMD EPYC), summing to 77 s.", "PBEsol+U search for the lowest filling of the orbitals (34 atoms, 9 k-points, spin-polarised, light settings): 2.1 min on 4 vCPUs (AMD EPYC).", "Together these used 8.5 vCPU-hours."]}}